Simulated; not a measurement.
{"formula": "Mn3B4", "space_group": "Immm", "property": "surface energy and work function", "of": {"face": "(0 1 1)", "termination": "half a plane of Mn, with Mn at 0.55 Å and B at 1.05 Å beneath it as cut"}, "method": {"name": "r²SCAN on a slab", "program": "dft", "known_error": "In our r²SCAN tests on four faces of Fe and Ni, work functions were 0.25 to 1.0 eV too low, and Fe's mean surface energy matched measurement; other magnets' are untested."}, "notes": ["The slab was started in the crystal's magnetic order, and no other was tried at the face.", "The surface stress is rough: in our test on one face of a metal, it went from 0.8 to 1.9 N/m with the mesh and the thickness.", "The moments are sizes, for each element's outermost atoms, however deep those lie. Each is within a sphere whose radius is about 0.4 of its atom's shortest bond, so a change in that bond at the face changes the value by that alone.", "The cut leaves half of one plane on each side, and a face that ends in a whole plane can have very different values.", "The cut breaks 61.7 Mn–B (2.16 to 2.36 Å) and 36.0 Mn–Mn (2.65 to 3.00 Å) bonds per nm², for the two new faces together.", "The slab is bare and stoichiometric. A learned potential (PET-OMat) chose its cut and starting positions, from which r²SCAN relaxed it. A reconstruction may have been missed, and no other thickness was tried.", "The remaining notes are on the crystal's structure and ground state.", "r²SCAN can give a metal moments that are too large, or that the real one lacks, and can choose the wrong order."], "structure": {"cell": {"a": 2.943, "b": 3.004, "c": 12.876}, "sites": [["Mn", "2a", 0, 0, 0], ["Mn", "4j", 0.5, 0, 0.1874], ["B", "4i", 0, 0, 0.4334], ["B", "4j", 0.5, 0, 0.3585]], "relaxed_in": "r²SCAN", "starting_structure": "a calculated one from the Materials Project", "slab": {"atoms": 56, "thickness_A": 11.7, "surface_cell": {"a": 2.94, "b": 13.22, "gamma": 90.0}}}, "values": {"surface_energy_J_per_m2": 2.84, "work_function_eV": 3.84, "tensile_surface_stress_averaged_over_directions_N_per_m": 0.1, "outer_atoms_move_out_from_slab_middle_A": {"Mn": -0.15}, "moment_within_spheres_of_topmost_atoms_μB": {"Mn": 3.1}, "their_moment_within_spheres_in_the_crystal_μB": {"Mn": 2.45}}, "ground_state": {"method": "r²SCAN", "program": "dft", "energy_above_hull_meV_per_atom": 20, "magnetic_order": "ferromagnetic"}, "notes_on_the_results": {"notes": ["Another cut of this face gives 2.84 J/m², as the mean of its two sides."]}, "run_times": {"this_property": ["The learned potential PET-OMat, first guess at the structure, which DFT may not use (7 atoms): 7 s on 4 vCPUs (Intel Xeon).", "The learned potential PET-OMat, screening and relaxations of candidate slabs, 3 runs (at most 96 atoms): from 35 s (1 face) to 2.9 min (14 faces) on 16 vCPUs, summing to 4.2 min.", "r²SCAN relaxation in a fixed cell, 4 runs (spin-polarised, cell with vacuum): from 15 s (14 atoms, 156 k-points, 5 steps) to 2.1 min (56 atoms, 39 k-points, 7 steps) on 16 vCPUs (AMD EPYC), summing to 5.8 min.", "r²SCAN single point, 8 runs (spin-polarised): from 17 s (14 atoms, 342 k-points, cell with vacuum) to 2.3 min (28 atoms, 152 k-points, cell with vacuum) on 16 vCPUs (AMD EPYC), summing to 8.7 min.", "Together these used 5.0 vCPU-hours.", "These runs were for 4 cuts of its faces together."]}}